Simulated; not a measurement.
{"formula": "ZnGa2Se4", "space_group": "I-4", "property": "the gap and the moments in a hybrid functional", "method": {"name": "a hybrid functional, starting from the crystal as relaxed in r²SCAN", "program": "dft", "settings": {"hybrid": "r2SCANh"}, "run_in": "r²SCANh", "as_run": ["The DFT code calculated the crystal as relaxed in r²SCAN, with no atom moved, in r²SCANh, which has 10% exact exchange at every range, with the rest of exchange and correlation from r²SCAN."], "in_general": "Bands and any moments are made self-consistent in the hybrid from the ground state's magnetic order, with atoms held and without spin–orbit coupling. The less a crystal screens, the more exact exchange it needs. In our tests against 125 nonmagnetic solids' measured gaps, HSE06 was mostly nearer where PBE0 gave under 5 eV, which averaged 0.5 too wide. PBE0 was nearer above. Beyond 6.5 eV both fell short. The DFT code gives the levels and the moments, and our own scripts find the band edges among them."}, "notes": ["The DFT code calculated the crystal as relaxed in r²SCAN, with no atom moved, in r²SCANh, which has 10% exact exchange at every range, with the rest of exchange and correlation from r²SCAN."], "structure": {"cell": {"a": 5.569, "c": 10.929}, "sites": [["Zn", "2a", 0, 0, 0], ["Ga", "2b", 0, 0, 0.5], ["Ga", "2c", 0, 0.5, 0.25], ["Se", "8g", 0.2362, 0.257, 0.6322]], "relaxed_in": "r²SCAN", "starting_structure": "a calculated one from the Materials Project"}, "values": {"band_gap_by_r²SCANh_in_eV": 2.6}, "notes_on_the_results": {"notes": ["Band gap (r²SCANh): 2.60 eV, direct, at Γ. r²SCAN's own gap is 2.04 eV, and direct."]}, "run_times": {"this_calculation": ["r²SCANh single point with band energies (7 atoms, 4×4×4 k-mesh, bands at 2 k-points): 21 s on 16 vCPUs (AMD EPYC)."]}}